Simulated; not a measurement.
{"material": "amorphous Ti₇₃Hf₂₇ oxide", "nominal_atomic_percent": {"Hf": 9.0, "O": 66.67, "Ti": 24.33}, "how_its_cells_were_made": "The learned potential PET-MAD-S 1.6 cooled 6 melts of about 100 atoms (starting temperature 3500 to 4000 K) at 77 to 88 K/ps, with its pressure corrected to DFT's, to 45% of their starting temperature, and then to 300 K in a few ps. VASP, in r²SCAN+rVV10 without spin, then relaxed each glass's atoms and volume at 0 K. Springs kept the hot anions from pairing. So fast a quench leaves more disorder than a real glass has, and the composition may really crystallise or unmix.", "cell": "Number 4 of 6. One cell's values scatter about the glass's.", "atoms_in_the_cell": {"Hf": 9, "O": 68, "Ti": 25}, "structure": {"method": "A learned potential's quench, last relaxed in r²SCAN+rVV10 by our DFT code.", "cubic_cell_side_angstrom": 10.577, "positions_angstrom": {"Hf": [[8.74, 4.3, 6.09], [8.87, 0.55, 4.05], [8.78, 7.58, 6.75], [0.97, 9.14, 1.76], [5.23, 3.39, 2.94], [1.69, 4.04, 4.19], [4.2, 0.72, 1.56], [7.47, 10.2, 8.96], [1.36, 1.18, 9.72]], "O": [[10.23, 0.38, 5.6], [2.14, 5.12, 5.9], [0.83, 8.16, 10.37], [3.42, 4.69, 3.17], [6.85, 3.77, 0.24], [1.37, 2.9, 0.06], [6.03, 8.61, 5.89], [2.49, 0.09, 5.09], [3.54, 6.96, 2.01], [3.4, 0.72, 10.22], [5.3, 5.38, 5.04], [3.31, 7.18, 4.94], [1.32, 4.12, 8.2], [5.36, 2.17, 9.14], [5.56, 9.78, 1.17], [9.34, 5.04, 2.04], [7.63, 9.75, 2.96], [6.95, 8.09, 8.5], [3.02, 9.6, 1.77], [0.72, 8.5, 6.19], [5.48, 10.04, 8.65], [1.28, 9.98, 8.46], [3.55, 8.21, 9.96], [1.46, 8.32, 3.71], [0.7, 0.15, 0.64], [3.42, 8.96, 7.42], [8.93, 1.82, 2.5], [5.54, 7.97, 3.27], [7.4, 1.13, 7.64], [6.62, 4.93, 8.78], [8.59, 5.23, 4.29], [2.67, 2.74, 5.43], [2.68, 1.88, 8.03], [10.54, 10.24, 3.2], [5.06, 6.7, 7.8], [0.52, 3.39, 2.61], [10.24, 5.42, 10.09], [10.27, 1.35, 8.46], [4.83, 1.07, 6.54], [5.95, 7.51, 0.54], [7.35, 3.7, 2.68], [9.6, 7.2, 8.6], [9.23, 4.25, 8.06], [10.18, 6.01, 6.46], [7.69, 0.8, 10.55], [6.84, 3.62, 6.6], [1.77, 5.31, 0.95], [10.41, 3.6, 4.98], [7.23, 0.19, 5.17], [3.51, 2.0, 3.0], [4.24, 3.48, 0.81], [7.89, 6.1, 10.53], [10.14, 7.6, 1.83], [0.7, 5.96, 3.96], [8.39, 8.81, 0.12], [4.8, 10.55, 3.76], [4.54, 5.63, 10.18], [7.52, 6.06, 6.59], [8.92, 9.51, 7.64], [5.95, 1.77, 1.82], [5.58, 5.38, 2.28], [8.31, 2.45, 4.97], [1.71, 6.78, 8.03], [4.34, 4.17, 7.75], [9.09, 7.88, 4.74], [5.46, 2.48, 4.65], [7.77, 7.06, 2.42], [9.2, 3.16, 0.18]], "Ti": [[6.17, 6.65, 9.46], [9.78, 7.38, 10.45], [9.51, 6.71, 3.41], [5.21, 3.88, 9.77], [7.19, 8.67, 1.5], [3.84, 1.29, 4.87], [5.17, 8.52, 7.45], [0.29, 5.6, 8.19], [2.7, 3.64, 7.14], [7.36, 5.39, 1.75], [9.28, 3.59, 3.37], [4.24, 8.35, 1.02], [4.27, 0.97, 8.46], [8.44, 4.44, 9.68], [1.01, 9.71, 4.76], [6.68, 1.77, 6.11], [4.49, 6.52, 3.76], [1.53, 6.91, 5.35], [2.21, 8.37, 8.7], [5.79, 5.17, 6.76], [3.49, 5.23, 1.2], [10.41, 10.55, 7.41], [0.36, 4.08, 0.85], [6.13, 9.48, 4.24], [7.68, 2.16, 1.1]]}}, "density": {"method": "The volume that VASP's r²SCAN+rVV10 gave after the learned potential's quench.", "known_error": "It was 4% from the measured density (root mean square) in 45 oxide glasses and dense films.", "g_per_cm3": 5.46}, "thermal_conductivity": {"method": "Calculated by the harmonic theory of Allen and Feldman, in r²SCAN+rVV10 without spin, by our plane-wave PAW DFT code. That relaxed the cell's atoms again at its volume, to 0.003 eV/Å, and found its force constants by perturbation theory, at 500 eV and Γ. They were interpolated to 4×4×4 wavevectors, with the long-ranged forces of the Born charges. A mode's diffusivity sums its couplings to the others by the heat flux, and we gave that sum's delta function a Gaussian's standard deviation of 1.2 meV, which is four spacings of the lower half of the modes. The modes have Bose–Einstein statistics, and the structure is frozen at every temperature. Anharmonicity, the long free paths of sound waves, any electrons' heat and a film's interfaces are left out.", "known_error": "It usually reads low, and it failed its check on films. For about 55 bulk oxide glasses at room temperature, it gave a median 0.8 of the measured value, and 0.65 to 1.1 for eight in ten. About a quarter of those were measured as diffusivities, which we multiplied by our own heat capacities. For 19 oxide and nitride films the median was 0.8 too, but that range was 0.5 to 1.6, and it predicted the changes between one laboratory's films no better than assuming none. In–Zn and In–Ga–Zn oxides read 0.45 to 0.75, and no oxide of Hf or Zr could be checked. Other temperatures are nearly unchecked, and the cold values can be much lower still, as Si₃N₄'s was at 100 K.", "at_300_k_w_per_m_k": 0.967, "along_x_y_and_z_at_300_k_w_per_m_k": [0.92, 0.992, 0.988], "by_temperature_w_per_m_k": {"100 K": 0.416, "150 K": 0.616, "200 K": 0.77, "250 K": 0.883, "300 K": 0.967, "400 K": 1.07, "500 K": 1.13, "600 K": 1.17}}, "dielectric_response": {"method": "Perturbation theory in r²SCAN+rVV10 by our DFT code, on a shifted 2×2×2 mesh, with the ions' part from the harmonic modes at Γ. One soft mode can dominate that part in a cell.", "known_error": "These weren't themselves checked against measurements. In 356 oxide cells both constants were a median 2% above those of a method in VASP, whose static constant erred by about 25% against measured oxides. That one was 1.6 to 1.8 times too high for five of nine films with much La or Zr, and only 0.4 to 0.6 of the four highest measured constants, those of Nb₂O₅, SrTa₂O₆, LaLuO₃ and a bismuth borate.", "electronic_dielectric_constant": 5.22, "static_dielectric_constant": 26.1, "mean_born_charges_e": {"Hf": 5.43, "O": -2.6, "Ti": 5.13}}, "run_times": ["r²SCAN+rVV10 relaxation, perturbation theory with a field and Allen–Feldman sums in our DFT code (102 atoms): 915 s on 16 vCPUs (AMD EPYC)."]}